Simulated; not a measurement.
{"material": "Ni₂Ga₃ on Si(110)", "family": "metallic compounds on silicon and germanium", "design": {"semiconductor": "Si", "face": "(110)", "contact": "Ni2Ga3"}, "name": "Ni₂Ga₃ on Si(110)", "semiconductor": "Si", "semiconductor_face": "(110)", "contact": "Ni2Ga3", "contact_structure": "relaxed from COD 7221118", "contact_space_group": "P-3m1", "spin": "none, so any magnetic order is left out", "terminating_element": null, "segregated_element": null, "method": "Periodic cells of alternating semiconductor and contact, each with two interfaces and its own orientation of the contact, which takes the strain. The learned potential PET-MAD chose each cell's endings and arrangement. Our DFT code then relaxed all but the semiconductor's middle in r²SCAN (PAW, 480 eV). A barrier joins r²SCAN's Fermi level to the bulk's HSE06 band edges through the electrostatic potential in that middle, with spin–orbit coupling in the valence edge. It and the interface energy are means of the cell's two interfaces. The interface energy is against the bulk semiconductor and the strained contact, whose strain energy is the learned potential's, at the chemical potentials given, and against the pure element for any added atoms. A relaxation has settled once its forces are under 0.12 eV/Å and the next step promises under 0.03 eV, or once they are under 0.35 eV/Å and two steps have gained under 0.03 eV.", "check_against_measurements": {"summary": "This method failed its comparison with measurements on such contacts. Against published barriers of 12 compound contacts on Si and Ge, half of them sputtered nitrides and most with one reading, it was 0.30 eV off (root mean square). The difference between two contacts was 0.36 eV off, which is worse than the 0.26 eV of predicting none, and had the right sign in only 7 of 18 pairs that differ by 0.2 eV or more. Three of the nitrides, including the worst miss, had an amorphous layer at the interface, which the calculation lacks, but it fails without them too. SiGe and interface energies are unchecked. So these values are this method's, and aren't known to be a real contact's.", "properties": {}}, "notes": ["with one cell, the barrier is that of the arrangement found, and another search could give a different one", "every interface is clean and at 0 K; the search lets the outer 3 to 4 Å of each crystal mix, which for a reactive metal can take up most or all of the contact, as that may be only 11 Å thick", "the search is short and can miss the lowest arrangement, and the barriers have no image lowering or band bending", "the k-mesh is shifted to leave out the zone's centre, so states at a band's very edge aren't sampled; a negative barrier means that the Fermi level lies in the band, and its size is rough", "VASP supplied the band edges' small steps from the k-mesh to the true extrema, and the spin–orbit shift"], "electron_barrier_eV": 0.58, "hole_barrier_eV": 0.54, "hse06_band_gap_eV": 1.12, "interface_energy_J_per_m2": 0.99, "values_are": "means over the cells", "cells_without_a_result": 0, "barrier_standard_error_eV": 0.14, "barrier_standard_error_is": "from the 0.14 eV by which such a contact's cells usually scatter", "chemical_potentials_against_the_elements_eV": {"Si": 0.0, "Ni": -0.53, "Ga": -0.35}, "cells": [{"contact_face": "(10-10)", "contact_strains_percent": [6.0, 1.2], "area_angstrom2": 83.7, "formula": "Ga43Ni35Si104", "electron_barrier_eV": 0.58, "hole_barrier_eV": 0.54, "interface_energy_J_per_m2": 0.99, "rough_electron_barriers_at_the_semiconductors_upper_and_lower_faces_from_the_field_in_its_middle_eV": [0.64, 0.52], "k_mesh": [4, 2, 1], "largest_force_eV_per_angstrom": 0.073, "relaxation_settled": true, "thickest_mixed_layer_angstrom": 0.9, "contact_atoms": 78, "contact_atoms_over_3.6_angstrom_from_the_semiconductors": 44, "structure_from_the_learned_potential": {"lattice_angstrom": [[3.846, 5.44, 0.0], [-11.539, 5.44, 0.0], [1.893, -3.525, 37.584]], "species": ["Ga", "Ga", "Ga", "Ga", "Ga", "Ga", "Ga", "Ga", "Ni", "Ni", "Ni", "Ni", "Ga", "Ga", "Ga", "Ga", "Ni", "Ni", "Ni", "Ni", "Si", "Si", "Si", "Si", "Si", "Si", "Si", "Si", "Ni", "Si", "Si", "Si", "Si", "Si", "Si", "Si", "Si", "Si", "Si", "Si", "Si", "Si", "Si", "Si", "Si", "Si", "Si", "Si", "Si", "Si", "Si", "Si", "Si", "Si", "Si", "Si", "Si", "Si", "Si", "Si", "Si", "Si", "Si", "Si", "Si", "Si", "Si", "Si", "Si", "Si", "Si", "Si", "Si", "Si", "Si", "Si", "Si", "Si", "Si", "Si", "Si", "Si", "Si", "Si", "Si", "Si", "Si", "Si", "Si", "Si", "Si", "Si", "Si", "Si", "Si", "Si", "Si", "Si", "Si", "Si", "Si", "Si", "Si", "Si", "Si", "Si", "Si", "Si", "Si", "Si", "Si", "Si", "Si", "Si", "Si", "Si", "Si", "Si", "Si", "Si", "Si", "Ni", "Si", "Si", "Ni", "Si", "Ni", "Si", "Ga", "Ni", "Ni", "Ni", "Ga", "Ga", "Ni", "Ni", "Ga", "Ni", "Ni", "Ga", "Ga", "Ga", "Ga", "Ga", "Ga", "Ga", "Ni", "Ni", "Ni", "Ni", "Ga", "Ga", "Ga", "Ga", "Ga", "Ga", "Ga", "Ga", "Ni", "Ni", "Ni", "Ni", "Ga", "Ga", "Ga", "Ga", "Ni", "Ni", "Ni", "Ni", "Ga", "Ga", "Ga", "Ga", "Ga", "Ga", "Ga", "Ga", "Ni", "Ni", "Ni", "Ni"], "cartesian_positions_angstrom": [[-2.197, 4.728, -15.488], [-8.147, 7.403, -15.469], [-3.301, 8.748, -15.451], [2.509, 6.038, -15.453], [-9.371, 4.776, -14.416], [-3.498, 2.168, -14.425], [1.271, 3.56, -14.31], [-4.417, 6.246, -14.282], [-1.116, 2.838, -14.296], [-7.008, 5.496, -14.177], [-2.091, 6.957, -14.15], [-7.914, 9.628, -14.094], [-5.366, 3.969, -13.483], [-6.401, 7.747, -13.454], [0.376, 1.087, -13.304], [-0.563, 5.339, -13.264], [-2.95, 4.398, -13.288], [-8.853, 6.946, -13.201], [1.855, 5.995, -13.139], [-3.915, 8.481, -13.051], [-7.966, 5.101, -12.02], [-1.891, 2.642, -12.029], [-2.023, 7.545, -11.875], [-7.721, 9.588, -11.73], [-9.564, 8.132, -11.424], [-4.005, 3.707, -11.396], [-5.523, 8.578, -11.371], [0.015, 3.986, -11.289], [0.175, 6.786, -11.186], [-7.616, 5.628, -9.726], [-0.0, 0.033, -9.708], [-1.939, 1.358, -9.652], [-1.956, 6.652, -9.682], [-5.653, 6.941, -9.651], [-3.908, 5.319, -9.649], [-9.618, 6.83, -9.507], [0.003, 5.334, -9.406], [-7.641, 4.149, -7.818], [-1.952, 8.123, -7.783], [-7.68, 9.548, -7.748], [-1.953, 2.704, -7.704], [-5.719, 8.224, -7.696], [-3.883, 4.048, -7.683], [-9.59, 8.17, -7.61], [-0.008, 4.014, -7.524], [-5.75, 6.832, -5.782], [-1.952, 6.81, -5.799], [-9.59, 6.775, -5.738], [-1.92, 1.351, -5.77], [-7.653, 5.438, -5.808], [-3.862, 5.431, -5.772], [-11.529, 5.436, -5.786], [-0.019, 5.473, -5.714], [-7.693, 4.08, -3.846], [-3.846, 4.08, -3.846], [-7.693, 9.519, -3.846], [0.0, 4.08, -3.846], [-5.77, 8.159, -3.846], [-5.77, 2.72, -3.846], [-9.616, 8.159, -3.846], [-1.923, 2.72, -3.846], [-5.77, 6.8, -1.923], [-1.923, 6.8, -1.923], [-9.616, 6.8, -1.923], [-1.923, 1.36, -1.923], [-7.693, 5.44, -1.923], [-3.846, 5.44, -1.923], [-11.539, 5.44, -1.923], [0.0, 5.44, -1.923], [-7.693, 4.08, 0.0], [-3.846, 4.08, 0.0], [-7.693, 9.519, 0.0], [0.0, 4.08, 0.0], [-5.77, 8.159, 0.0], [-5.77, 2.72, 0.0], [-9.616, 8.159, 0.0], [-1.923, 2.72, 0.0], [-5.77, 6.8, 1.923], [-1.923, 6.8, 1.923], [-9.616, 6.8, 1.923], [-1.923, 1.36, 1.923], [-7.693, 5.44, 1.923], [-3.846, 5.44, 1.923], [-11.539, 5.44, 1.923], [0.0, 5.44, 1.923], [-7.693, 4.08, 3.846], [-3.846, 4.08, 3.846], [-7.693, 9.519, 3.846], [0.0, 4.08, 3.846], [-5.77, 8.159, 3.846], [-5.77, 2.72, 3.846], [-9.616, 8.159, 3.846], [-1.923, 2.72, 3.846], [-5.778, 6.806, 5.799], [-1.947, 6.817, 5.789], [-9.607, 6.771, 5.74], [-1.914, 1.359, 5.768], [-7.688, 5.413, 5.826], [-3.86, 5.446, 5.747], [-11.536, 5.425, 5.784], [-0.011, 5.474, 5.725], [-3.858, 4.035, 7.616], [0.016, 4.08, 7.588], [1.918, 2.727, 7.609], [-7.701, 9.492, 7.714], [-5.774, 8.164, 7.752], [-1.901, 2.727, 7.693], [-1.96, 8.168, 7.743], [-7.712, 4.098, 7.83], [-3.9, 5.406, 9.502], [0.052, 5.485, 9.43], [-9.669, 6.805, 9.492], [-1.928, 6.705, 9.594], [-1.873, 1.376, 9.634], [-7.689, 10.844, 9.633], [-5.795, 6.828, 9.716], [-7.793, 5.436, 9.814], [-3.926, 3.848, 11.262], [0.014, 4.286, 11.398], [1.407, 2.398, 11.537], [-1.765, 2.768, 11.61], [-5.783, 8.199, 11.591], [-1.536, 7.38, 11.83], [-7.01, 10.168, 11.839], [-4.236, 6.194, 11.891], [-6.508, 6.084, 12.014], [-8.41, 4.927, 12.032], [-3.758, 8.394, 12.558], [-8.069, 7.937, 12.731], [-5.61, 4.095, 12.893], [0.129, 1.234, 12.988], [-0.604, 5.635, 13.099], [1.685, 6.058, 13.174], [-2.978, 4.746, 13.388], [-1.521, 3.012, 14.036], [-2.534, 7.119, 14.001], [0.925, 3.561, 14.104], [-8.239, 9.924, 14.107], [-7.279, 5.866, 14.15], [-9.647, 5.243, 14.153], [-3.947, 2.344, 14.287], [-4.92, 6.483, 14.25], [-6.242, 3.886, 15.246], [-7.231, 8.023, 15.25], [-0.397, 1.204, 15.32], [-1.245, 5.275, 15.362], [-0.181, 3.386, 16.417], [-1.167, 7.512, 16.448], [-5.958, 6.192, 16.384], [-6.871, 10.202, 16.352], [2.226, 4.121, 16.454], [-2.577, 2.763, 16.526], [-3.527, 6.817, 16.501], [-8.349, 5.488, 16.492], [0.386, 5.75, 17.582], [-4.449, 4.41, 17.532], [-5.399, 8.479, 17.511], [-10.196, 7.123, 17.539], [-1.075, 1.002, 17.592], [-2.037, 5.081, 17.602], [-6.838, 3.73, 17.559], [-7.806, 7.813, 17.588], [-1.824, 7.307, 18.736], [-6.642, 5.941, 18.692], [-7.563, 10.031, 18.674], [-0.856, 3.228, 18.722], [-0.665, 5.438, 19.852], [-5.477, 4.082, 19.847], [-6.426, 8.162, 19.837], [0.309, 1.365, 19.824], [1.736, 6.146, 19.898], [-3.079, 4.744, 19.876], [-4.041, 8.856, 19.844], [-8.84, 7.487, 19.877], [-3.976, 2.341, 21.003], [-4.938, 6.409, 20.887], [-9.718, 5.051, 20.958], [0.838, 3.711, 20.926], [-1.549, 3.024, 21.025], [-2.524, 7.1, 21.009], [-7.303, 5.769, 21.007], [-8.274, 9.826, 20.959]]}, "structure_relaxed_in_r2scan": {"lattice_angstrom": [[3.846, 5.44, 0.0], [-11.539, 5.44, 0.0], [1.901, -3.54, 37.544]], "species": ["Ga", "Ga", "Ga", "Ga", "Ga", "Ga", "Ga", "Ga", "Ni", "Ni", "Ni", "Ni", "Ga", "Ga", "Ga", "Ga", "Ni", "Ni", "Ni", "Ni", "Si", "Si", "Si", "Si", "Si", "Si", "Si", "Si", "Ni", "Si", "Si", "Si", "Si", "Si", "Si", "Si", "Si", "Si", "Si", "Si", "Si", "Si", "Si", "Si", "Si", "Si", "Si", "Si", "Si", "Si", "Si", "Si", "Si", "Si", "Si", "Si", "Si", "Si", "Si", "Si", "Si", "Si", "Si", "Si", "Si", "Si", "Si", "Si", "Si", "Si", "Si", "Si", "Si", "Si", "Si", "Si", "Si", "Si", "Si", "Si", "Si", "Si", "Si", "Si", "Si", "Si", "Si", "Si", "Si", "Si", "Si", "Si", "Si", "Si", "Si", "Si", "Si", "Si", "Si", "Si", "Si", "Si", "Si", "Si", "Si", "Si", "Si", "Si", "Si", "Si", "Si", "Si", "Si", "Si", "Si", "Si", "Si", "Si", "Si", "Si", "Si", "Ni", "Si", "Si", "Ni", "Si", "Ni", "Si", "Ga", "Ni", "Ni", "Ni", "Ga", "Ga", "Ni", "Ni", "Ga", "Ni", "Ni", "Ga", "Ga", "Ga", "Ga", "Ga", "Ga", "Ga", "Ni", "Ni", "Ni", "Ni", "Ga", "Ga", "Ga", "Ga", "Ga", "Ga", "Ga", "Ga", "Ni", "Ni", "Ni", "Ni", "Ga", "Ga", "Ga", "Ga", "Ni", "Ni", "Ni", "Ni", "Ga", "Ga", "Ga", "Ga", "Ga", "Ga", "Ga", "Ga", "Ni", "Ni", "Ni", "Ni"], "cartesian_positions_angstrom": [[-2.221, 4.741, -15.457], [-8.121, 7.427, -15.439], [-3.306, 8.769, -15.426], [2.514, 6.045, -15.453], [-9.358, 4.767, -14.415], [-3.514, 2.198, -14.414], [1.279, 3.57, -14.305], [-4.425, 6.268, -14.27], [-1.106, 2.841, -14.314], [-6.994, 5.541, -14.177], [-2.089, 6.958, -14.14], [-7.908, 9.65, -14.11], [-5.361, 3.98, -13.474], [-6.405, 7.774, -13.425], [0.351, 1.079, -13.289], [-0.549, 5.3, -13.276], [-2.94, 4.386, -13.25], [-8.884, 6.914, -13.202], [1.816, 6.048, -13.184], [-3.873, 8.49, -13.04], [-7.966, 5.09, -12.013], [-1.858, 2.646, -12.008], [-2.047, 7.543, -11.87], [-7.736, 9.574, -11.738], [-9.562, 8.119, -11.414], [-4.008, 3.673, -11.382], [-5.51, 8.6, -11.349], [0.036, 3.975, -11.251], [0.16, 6.768, -11.216], [-7.612, 5.619, -9.728], [-0.007, 0.005, -9.713], [-1.931, 1.363, -9.661], [-1.961, 6.634, -9.673], [-5.654, 6.94, -9.64], [-3.918, 5.307, -9.646], [-9.627, 6.806, -9.511], [0.02, 5.352, -9.397], [-7.638, 4.146, -7.815], [-1.958, 8.108, -7.783], [-7.686, 9.535, -7.753], [-1.953, 2.705, -7.716], [-5.715, 8.22, -7.694], [-3.888, 4.041, -7.682], [-9.602, 8.158, -7.62], [-0.01, 4.021, -7.527], [-5.753, 6.833, -5.781], [-1.955, 6.806, -5.798], [-9.593, 6.777, -5.741], [-1.922, 1.353, -5.778], [-7.656, 5.436, -5.811], [-3.866, 5.425, -5.773], [-11.531, 5.43, -5.794], [-0.02, 5.469, -5.715], [-7.693, 4.08, -3.846], [-3.846, 4.08, -3.846], [-7.693, 9.519, -3.846], [0.0, 4.08, -3.846], [-5.77, 8.159, -3.846], [-5.77, 2.72, -3.846], [-9.616, 8.159, -3.846], [-1.923, 2.72, -3.846], [-5.77, 6.8, -1.923], [-1.923, 6.8, -1.923], [-9.616, 6.8, -1.923], [-1.923, 1.36, -1.923], [-7.693, 5.44, -1.923], [-3.846, 5.44, -1.923], [-11.539, 5.44, -1.923], [0.0, 5.44, -1.923], [-7.693, 4.08, 0.0], [-3.846, 4.08, 0.0], [-7.693, 9.519, 0.0], [0.0, 4.08, 0.0], [-5.77, 8.159, 0.0], [-5.77, 2.72, 0.0], [-9.616, 8.159, 0.0], [-1.923, 2.72, 0.0], [-5.77, 6.8, 1.923], [-1.923, 6.8, 1.923], [-9.616, 6.8, 1.923], [-1.923, 1.36, 1.923], [-7.693, 5.44, 1.923], [-3.846, 5.44, 1.923], [-11.539, 5.44, 1.923], [0.0, 5.44, 1.923], [-7.693, 4.08, 3.846], [-3.846, 4.08, 3.846], [-7.693, 9.519, 3.846], [0.0, 4.08, 3.846], [-5.77, 8.159, 3.846], [-5.77, 2.72, 3.846], [-9.616, 8.159, 3.846], [-1.923, 2.72, 3.846], [-5.78, 6.813, 5.811], [-1.951, 6.818, 5.787], [-9.61, 6.779, 5.744], [-1.916, 1.361, 5.773], [-7.693, 5.419, 5.825], [-3.864, 5.446, 5.745], [-11.538, 5.428, 5.781], [-0.015, 5.474, 5.724], [-3.863, 4.037, 7.61], [0.016, 4.088, 7.586], [1.918, 2.735, 7.611], [-7.706, 9.509, 7.714], [-5.776, 8.177, 7.765], [-1.904, 2.732, 7.694], [-1.967, 8.17, 7.737], [-7.713, 4.114, 7.831], [-3.891, 5.399, 9.488], [0.056, 5.496, 9.427], [-9.666, 6.834, 9.504], [-1.932, 6.714, 9.588], [-1.879, 1.398, 9.635], [-7.689, 10.864, 9.635], [-5.786, 6.806, 9.724], [-7.799, 5.443, 9.827], [-3.93, 3.818, 11.246], [0.006, 4.286, 11.385], [1.419, 2.435, 11.555], [-1.75, 2.777, 11.61], [-5.792, 8.164, 11.615], [-1.515, 7.397, 11.819], [-7.01, 10.156, 11.835], [-4.298, 6.153, 11.828], [-6.544, 6.038, 12.02], [-8.444, 4.875, 12.051], [-3.714, 8.35, 12.511], [-8.054, 7.942, 12.752], [-5.582, 4.07, 12.945], [0.156, 1.214, 12.987], [-0.599, 5.653, 13.105], [1.69, 6.1, 13.213], [-2.961, 4.745, 13.334], [-1.485, 3.019, 14.035], [-2.535, 7.106, 14.027], [0.919, 3.63, 14.117], [-8.242, 9.935, 14.117], [-7.284, 5.86, 14.161], [-9.638, 5.23, 14.17], [-3.946, 2.375, 14.293], [-4.906, 6.407, 14.238], [-6.242, 3.874, 15.257], [-7.253, 8.014, 15.264], [-0.39, 1.211, 15.327], [-1.265, 5.266, 15.348], [-0.172, 3.392, 16.414], [-1.174, 7.487, 16.447], [-5.961, 6.182, 16.379], [-6.87, 10.206, 16.343], [2.223, 4.122, 16.466], [-2.575, 2.754, 16.525], [-3.543, 6.828, 16.489], [-8.34, 5.476, 16.48], [0.386, 5.741, 17.561], [-4.451, 4.408, 17.512], [-5.394, 8.477, 17.505], [-10.185, 7.107, 17.527], [-1.08, 1.005, 17.593], [-2.05, 5.075, 17.595], [-6.847, 3.729, 17.564], [-7.805, 7.822, 17.597], [-1.83, 7.302, 18.724], [-6.638, 5.945, 18.675], [-7.571, 10.037, 18.656], [-0.85, 3.222, 18.708], [-0.662, 5.433, 19.833], [-5.469, 4.08, 19.821], [-6.414, 8.177, 19.808], [0.315, 1.358, 19.817], [1.731, 6.145, 19.887], [-3.08, 4.736, 19.872], [-4.037, 8.871, 19.844], [-8.845, 7.498, 19.865], [-3.967, 2.335, 20.986], [-4.934, 6.42, 20.87], [-9.708, 5.062, 20.928], [0.833, 3.709, 20.927], [-1.544, 3.031, 21.006], [-2.515, 7.111, 20.991], [-7.288, 5.762, 20.977], [-8.27, 9.824, 20.943]]}}], "notes_on_the_results": {"notes": ["the chemical potentials given are in the middle of the range that the two crystals allow; the search could add or remove atoms at those, as if from a reservoir, and the interface energy includes what that gained; had the two crystals been their only source, with pure elements left over, the same cells would give about 1.3 J/m², or less if those elements reacted in turn"]}, "run_times": ["structure search with the learned potential PET-MAD (182 atoms): 944 s on 16 vCPUs (AMD EPYC).", "r²SCAN relaxation in our DFT code (182 atoms): 267 s on 16 vCPUs (Intel Xeon).", "r²SCAN single point in our DFT code (182 atoms): 634 s on 16 vCPUs (AMD EPYC)."]}